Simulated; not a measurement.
{"formula": "Pd3Au2B", "space_group": "Immm", "property": "Bader charges", "method": {"name": "r²SCAN, with Bader's analysis of the density", "program": "our DFT code", "known_error": "In our tests on over 100 crystals, our DFT code's and VASP's mean charges of an element differed by 0.01 e in the median, and by about 0.3 e at most, in perchlorates, where our DFT code's match a calculation with all the electrons."}, "notes": ["A Bader charge is not an oxidation state: in a salt it's usually smaller, and in an alloy it also counts how the atoms share the space.", "Our own script averages the atoms' charges, and gives any maximum of the density on a bond between two like atoms of a non-metal or metalloid to those atoms.", "Electrons between the atoms, as in an electride, count as an atom's unless the density has a maximum there.", "The values leave out spin–orbit coupling."], "values": {"mean_charges_e": {"Pd": -0.02, "Au": -0.12, "B": 0.32}, "mean_basin_volumes_Å3": {"Pd": 15.2, "Au": 18.5, "B": 5.9}}, "structure": {"cell": {"a": 2.957, "b": 4.215, "c": 14.227}, "sites": [["Pd", "2a", 0, 0, 0], ["Pd", "4i", 0, 0, 0.3974], ["Au", "4i", 0, 0, 0.2], ["B", "2d", 0.5, 0, 0.5]], "relaxed_in": "r²SCAN", "starting_structure": "a calculated one from the Alexandria database"}, "ground_state": {"method": "r²SCAN", "program": "our DFT code", "energy_above_hull_meV_per_atom": 23, "magnetic_order": "none"}, "run_times": {"this_property": ["Our DFT code, r²SCAN single point with Bader charges (6 atoms, 960 k-points): 28 s on 4 vCPUs (AMD EPYC)."]}}